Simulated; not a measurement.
{"material": "amorphous SiO₂/largely crystalline HfO₂ with an oxide layer of 50% Ga and 50% In, at 10.9×10¹⁴ cations/cm²", "family": "thinner and thicker dipole layers between amorphous silica and largely crystalline hafnia", "design": {"dopant": "In", "codopant": "Ga", "share": 50, "cations": 12}, "added_cations_1e14_per_cm2": {"Ga": 5.44, "In": 5.44}, "method": "Learned potentials made this structure. NEP89 quenched the two films, and PET-MAD relaxed them, and then, with every mass set to 25 u, melted the middle of the stack at 5000 K, held it at 3200 K for 4.5 ps, cooled it to 1400 K in 9 ps and then to 100 K, and relaxed it. r²SCAN at 500 eV (PAW, Γ point, dipole correction) then relaxed it for up to 12 steps, towards 0.12 eV/Å. Atoms tagged 0 stayed where the potentials put them, and those tagged 2 moved as one body. The undoped stacks' and crystalline oxides' values were calculated beforehand in the DFT code, with the same PAW files. A threshold shift is the vacuum step of a blank, which is the same stack with a layer of HfO₂, less this stack's. The blank's layer has as many cations as this one. What HSE06 adds to the blank is taken from a blank with eight. No cell was tested for whether bonds still join the silica to the hafnia.", "check_against_measurements": "At this dose the method failed its check. With La, Al and Y, mean shifts from the blank were 0.37 V off, where predicting no shift gives 0.29, though the three came out in the measured order. From the stack with no layer, which wasn't the check's zero, they were 0.20 V off. The measured values were interpolated or scaled from other doses, and the other elements and quantities are unchecked at this one. No measured shift was compared for Ga. No measured shift was compared for In.", "limits": "There is no silicon channel, gate metal or fixed charge, and the layer was put at the interface by hand. The potentials have no explicit long-range electrostatics. PET-MAD's energies favour large dipoles more than r²SCAN's do, so it probably exaggerates differences between layers. The slab's free faces can set its gap. The melt's height is fixed by an assumed volume for each oxide, which the added thickness mostly repeats.", "note": "This is one small glass. Its step scatters from glass to glass by 0.6 to 1.2 V, depending on the layer, so only the mean of many is a prediction. A state's shares are as the DFT code divides it among the atoms, and another division would give other shares.", "zero_of_the_shifts": "The blank only adds HfO₂ to HfO₂, which should shift nothing, yet its vacuum step lies 0.41 ± 0.05 V from that of the stack with no layer, for an unknown cause. So the zero of these shifts is unsure by about that much, and those from the blank were mostly more negative than the measured ones. This layer's mean shift is negative from the blank and positive from the stack with no layer, so the calculation doesn't show which way it moves a threshold.", "threshold_shift_of_all_cells_V": {"mean": -0.045, "standard_error": 0.074, "cells": 126, "mean_from_the_stack_with_no_layer": 0.359}, "r2SCAN": {"vacuum_step_hafnia_less_silica_eV": -1.735, "slab_gap_eV": 3.098, "highest_filled_state_shares": {"Si": 0.04, "O": 0.95, "Hf": 0.0, "In": 0.01, "Ga": 0.01}, "lowest_empty_state_shares": {"Si": 0.05, "O": 0.55, "Hf": 0.03, "In": 0.33, "Ga": 0.05}, "threshold_shift_V": 0.37, "largest_force_left_eV_per_angstrom": 0.101, "dopants": {"Ga": {"effective_coordination_number": 4.28, "oxygen_bond_angstrom": 1.876, "share_of_its_oxygens_on_Si": 0.48, "share_of_its_oxygens_on_Hf": 0.39}, "In": {"effective_coordination_number": 4.55, "oxygen_bond_angstrom": 2.124, "share_of_its_oxygens_on_Si": 0.4, "share_of_its_oxygens_on_Hf": 0.48}}, "Si_O_Si_bridges": 39, "oxygens_on_one_Si": 18, "O_O_bonds": 0}, "structure_from_the_learned_potentials": {"cell_angstrom": [10.5, 10.5, 30.0], "elements": "Si O O O O Si Si O O O Si O Si O O Si Si O Si Si O O O O O O O Si O O Si O O O O O O O Si O Si Si O O Si O Si O O O O Si O O O O Si O O O Si O O Si O O Si O O Si Si Si O O O O Hf O O Hf Hf O O O O O Hf O O O O O Hf O O O Hf O O O O O O Hf O O Hf Hf Hf O O O O O Hf O O Hf Hf Hf O O Hf O O Hf O O O O Hf Hf O O Hf O Hf O Hf Hf O Hf Hf O O In Ga O Ga O O Ga Ga In O O Ga O Ga O O O O O O In O O In O In O In O", "tags": "111110100100100011010101010011010011110010011010100100100001111001011011112111211211121112121122212211112122121221111112222221212122112222122222111111111111111111111111111111", "positions_angstrom": [[8.89, 1.112, 12.428], [5.448, 4.224, 13.216], [5.009, 7.007, 12.147], [7.475, 0.273, 10.156], [7.301, 5.265, 17.257], [1.683, 9.349, 5.895], [9.085, 7.03, 9.537], [3.358, 4.165, 8.491], [4.925, 0.256, 5.653], [8.255, 8.256, 10.213], [9.61, 0.079, 6.08], [5.833, 0.377, 8.12], [2.994, 1.988, 11.521], [0.012, 7.313, 8.772], [5.95, 8.423, 5.324], [5.747, 9.278, 8.39], [7.817, 1.843, 9.919], [2.239, 3.366, 11.967], [7.364, 8.308, 6.168], [9.238, 2.566, 14.88], [2.105, 6.207, 7.739], [0.15, 4.897, 12.548], [8.967, 1.576, 5.902], [9.483, 7.176, 13.418], [4.511, 8.769, 7.444], [5.734, 8.908, 9.927], [7.072, 8.589, 7.751], [4.584, 9.181, 5.85], [9.054, 2.025, 11.061], [2.178, 0.548, 11.955], [1.116, 0.447, 8.2], [4.242, 1.878, 12.59], [8.209, 4.13, 6.592], [3.106, 8.949, 5.172], [6.608, 9.287, 12.281], [5.574, 10.141, 16.288], [6.698, 2.878, 10.414], [4.398, 7.765, 16.065], [8.014, 2.541, 6.824], [8.266, 6.064, 8.492], [1.408, 2.936, 15.911], [0.682, 6.831, 7.367], [0.907, 7.991, 6.289], [3.261, 8.698, 11.093], [4.25, 9.356, 15.784], [1.533, 2.036, 8.185], [7.114, 9.299, 10.755], [8.243, 2.182, 8.396], [1.497, 4.999, 10.088], [2.145, 10.183, 7.207], [6.48, 2.259, 6.416], [1.92, 9.619, 11.023], [10.131, 0.107, 7.637], [10.202, 5.732, 6.711], [7.343, 1.408, 12.949], [7.892, 6.78, 5.998], [8.597, 5.654, 6.942], [3.987, 2.076, 7.226], [8.492, 9.428, 5.76], [9.534, 6.202, 10.82], [1.569, 4.884, 11.719], [3.729, 6.435, 9.84], [7.784, 5.424, 12.512], [5.31, 1.259, 6.857], [0.48, 10.253, 5.201], [3.39, 1.97, 9.956], [3.064, 2.584, 8.424], [1.406, 10.275, 9.643], [2.489, 6.183, 12.113], [2.675, 5.5, 9.058], [3.636, 7.097, 11.336], [9.357, 5.934, 12.389], [1.871, 0.011, 19.227], [2.35, 2.216, 14.74], [2.036, 9.271, 23.014], [5.503, 4.659, 19.388], [2.964, 5.917, 15.991], [4.394, 5.164, 17.173], [9.034, 9.271, 23.012], [6.518, 7.029, 16.828], [2.272, 6.571, 20.696], [3.786, 8.945, 24.827], [0.636, 7.644, 20.115], [10.442, 9.734, 17.486], [0.176, 0.081, 21.142], [2.031, 1.298, 22.812], [0.36, 3.986, 19.569], [0.324, 5.328, 21.202], [3.789, 5.266, 21.262], [5.535, 4.019, 23.012], [2.842, 10.007, 16.35], [9.036, 4.023, 23.016], [5.397, 6.329, 20.527], [5.76, 0.452, 18.904], [3.785, 1.252, 24.767], [0.284, 6.504, 24.777], [3.787, 10.384, 23.296], [1.292, 6.93, 16.16], [7.285, 6.503, 24.772], [2.036, 4.023, 23.011], [9.172, 5.199, 19.21], [7.26, 0.11, 21.178], [3.798, 0.243, 21.224], [5.464, 1.367, 20.697], [0.288, 3.693, 24.826], [9.368, 2.705, 18.742], [5.535, 7.798, 24.402], [0.284, 10.386, 23.297], [7.408, 4.022, 18.883], [7.284, 3.693, 24.828], [0.205, 2.621, 21.015], [0.284, 8.946, 24.826], [9.033, 1.299, 22.816], [3.821, 1.969, 17.591], [3.585, 3.853, 18.571], [3.943, 2.606, 20.302], [6.223, 7.517, 18.868], [8.935, 1.551, 20.69], [9.179, 6.552, 20.686], [9.034, 7.799, 24.403], [9.036, 6.55, 22.818], [3.786, 6.503, 24.774], [5.534, 2.547, 24.402], [5.533, 1.298, 22.816], [0.285, 1.253, 24.769], [2.146, 1.43, 20.692], [7.283, 8.944, 24.827], [3.847, 7.618, 20.292], [5.533, 6.546, 22.819], [7.227, 2.658, 20.492], [9.035, 2.548, 24.402], [2.034, 7.8, 24.406], [0.423, 9.436, 14.495], [7.342, 5.722, 21.085], [0.285, 5.138, 23.303], [5.536, 9.269, 23.01], [3.786, 5.136, 23.301], [7.286, 1.252, 24.773], [0.034, 9.414, 19.48], [7.286, 5.135, 23.301], [2.034, 6.55, 22.822], [2.035, 2.548, 24.398], [7.286, 10.386, 23.299], [3.785, 3.694, 24.826], [3.179, 4.816, 14.439], [7.095, 3.425, 12.333], [5.504, 1.343, 17.062], [6.266, 6.093, 15.002], [10.139, 8.792, 12.948], [5.254, 2.332, 15.207], [10.491, 3.484, 15.386], [2.423, 0.758, 17.663], [4.024, 3.218, 14.062], [5.608, 0.288, 13.211], [1.822, 2.675, 19.071], [8.76, 1.501, 16.001], [6.014, 6.003, 13.214], [9.845, 1.766, 13.573], [9.669, 1.109, 17.504], [6.617, 2.755, 17.517], [4.017, 9.803, 14.176], [2.092, 5.203, 19.199], [2.119, 4.073, 16.798], [8.748, 8.333, 19.926], [0.858, 8.654, 11.663], [10.191, 8.162, 16.093], [8.861, 0.285, 19.069], [0.976, 1.594, 16.805], [6.433, 4.034, 15.716], [8.165, 7.98, 16.514], [7.071, 9.407, 19.326], [9.13, 10.078, 12.22], [2.023, 0.182, 14.338], [8.043, 3.552, 14.446]]}, "structure_after_r2SCAN": {"cell_angstrom": [10.5, 10.5, 30.0], "elements": "Si O O O O Si Si O O O Si O Si O O Si Si O Si Si O O O O O O O Si O O Si O O O O O O O Si O Si Si O O Si O Si O O O O Si O O O O Si O O O Si O O Si O O Si O O Si Si Si O O O O Hf O O Hf Hf O O O O O Hf O O O O O Hf O O O Hf O O O O O O Hf O O Hf Hf Hf O O O O O Hf O O Hf Hf Hf O O Hf O O Hf O O O O Hf Hf O O Hf O Hf O Hf Hf O Hf Hf O O In Ga O Ga O O Ga Ga In O O Ga O Ga O O O O O O In O O In O In O In O", "tags": "111110100100100011010101010011010011110010011010100100100001111001011011112111211211121112121122212211112122121221111112222221212122112222122222111111111111111111111111111111", "positions_angstrom": [[9.015, 1.132, 12.4], [5.591, 4.256, 13.143], [5.058, 7.025, 12.128], [7.57, 0.232, 10.12], [7.635, 5.351, 17.175], [1.683, 9.349, 5.895], [9.104, 7.004, 9.54], [3.358, 4.165, 8.491], [4.925, 0.256, 5.653], [8.268, 8.21, 10.227], [9.61, 0.079, 6.08], [5.833, 0.377, 8.12], [3.083, 1.999, 11.514], [0.012, 7.313, 8.772], [5.95, 8.423, 5.324], [5.747, 9.278, 8.39], [7.839, 1.813, 9.91], [2.332, 3.381, 11.961], [7.364, 8.308, 6.168], [9.462, 2.596, 14.819], [2.105, 6.207, 7.739], [0.228, 4.897, 12.556], [8.967, 1.576, 5.902], [9.606, 7.199, 13.406], [4.511, 8.769, 7.444], [5.759, 8.923, 9.932], [7.072, 8.589, 7.751], [4.584, 9.181, 5.85], [9.096, 2.049, 11.027], [2.276, 0.551, 11.95], [1.116, 0.447, 8.2], [4.351, 1.889, 12.56], [8.209, 4.13, 6.592], [3.106, 8.949, 5.172], [6.709, 9.3, 12.278], [5.828, 10.222, 16.129], [6.694, 2.795, 10.446], [4.652, 7.826, 16.081], [8.014, 2.541, 6.824], [8.266, 6.064, 8.492], [1.648, 2.995, 15.857], [0.682, 6.831, 7.367], [0.907, 7.991, 6.289], [3.323, 8.705, 11.051], [4.481, 9.403, 15.729], [1.533, 2.036, 8.185], [7.156, 9.283, 10.739], [8.243, 2.182, 8.396], [1.513, 4.998, 10.094], [2.145, 10.183, 7.207], [6.48, 2.259, 6.416], [1.985, 9.629, 11.004], [10.131, 0.107, 7.637], [10.202, 5.732, 6.711], [7.489, 1.434, 12.968], [7.892, 6.78, 5.998], [8.597, 5.654, 6.942], [3.987, 2.076, 7.226], [8.492, 9.428, 5.76], [9.602, 6.178, 10.807], [1.636, 4.885, 11.718], [3.749, 6.427, 9.827], [7.885, 5.456, 12.5], [5.31, 1.259, 6.857], [0.48, 10.253, 5.201], [3.428, 1.968, 9.941], [3.064, 2.584, 8.424], [1.433, 10.299, 9.647], [2.548, 6.189, 12.104], [2.675, 5.5, 9.058], [3.685, 7.106, 11.315], [9.456, 5.953, 12.385], [2.263, 0.062, 19.148], [2.582, 2.251, 14.702], [2.459, 9.324, 22.929], [5.904, 4.714, 19.314], [3.22, 5.945, 15.984], [4.734, 5.146, 17.07], [9.458, 9.324, 22.928], [6.796, 7.097, 16.761], [2.684, 6.613, 20.616], [4.21, 8.998, 24.742], [1.044, 7.705, 20.08], [10.778, 9.763, 17.41], [0.585, 0.134, 21.06], [2.455, 1.352, 22.728], [0.768, 4.034, 19.454], [0.74, 5.37, 21.102], [4.199, 5.307, 21.176], [5.958, 4.073, 22.928], [3.092, 10.077, 16.306], [9.459, 4.076, 22.931], [5.808, 6.376, 20.457], [6.19, 0.505, 18.788], [4.208, 1.305, 24.682], [0.707, 6.557, 24.692], [4.21, 10.437, 23.211], [1.563, 6.985, 16.164], [7.709, 6.556, 24.687], [2.46, 4.076, 22.926], [9.581, 5.267, 19.105], [7.668, 0.147, 21.092], [4.218, 0.281, 21.134], [5.886, 1.402, 20.599], [0.711, 3.746, 24.741], [9.747, 2.769, 18.649], [5.958, 7.852, 24.318], [0.708, 10.439, 23.212], [7.814, 4.087, 18.788], [7.707, 3.746, 24.743], [0.602, 2.692, 20.923], [0.708, 9.0, 24.741], [9.456, 1.352, 22.731], [4.188, 2.026, 17.543], [3.997, 3.898, 18.542], [4.367, 2.651, 20.257], [6.6, 7.569, 18.808], [9.348, 1.617, 20.619], [9.599, 6.598, 20.595], [9.458, 7.852, 24.318], [9.46, 6.604, 22.734], [4.21, 6.556, 24.69], [5.958, 2.601, 24.317], [5.956, 1.351, 22.731], [0.708, 1.306, 24.684], [2.565, 1.461, 20.62], [7.707, 8.997, 24.742], [4.247, 7.646, 20.186], [5.956, 6.599, 22.734], [7.633, 2.709, 20.398], [9.458, 2.601, 24.317], [2.458, 7.853, 24.321], [0.602, 9.469, 14.445], [7.763, 5.757, 21.0], [0.709, 5.191, 23.218], [5.959, 9.323, 22.926], [4.209, 5.19, 23.216], [7.709, 1.305, 24.688], [0.454, 9.459, 19.399], [7.709, 5.188, 23.216], [2.457, 6.604, 22.737], [2.459, 2.601, 24.314], [7.71, 10.439, 23.214], [4.208, 3.747, 24.741], [3.395, 4.874, 14.417], [7.255, 3.448, 12.295], [5.853, 1.398, 16.967], [6.465, 6.161, 14.94], [10.248, 8.82, 12.93], [5.497, 2.398, 15.146], [10.724, 3.505, 15.322], [2.762, 0.863, 17.595], [4.225, 3.262, 14.023], [5.751, 0.335, 13.196], [2.242, 2.712, 19.018], [9.048, 1.508, 15.945], [6.11, 6.042, 13.169], [10.024, 1.801, 13.491], [9.996, 1.134, 17.428], [6.954, 2.824, 17.442], [4.182, 9.782, 14.117], [2.507, 5.261, 19.101], [2.345, 4.121, 16.763], [9.16, 8.373, 19.836], [0.939, 8.642, 11.632], [10.452, 8.195, 16.047], [9.274, 0.341, 19.018], [1.269, 1.658, 16.776], [6.656, 4.117, 15.676], [8.42, 8.093, 16.468], [7.502, 9.454, 19.211], [9.255, 10.101, 12.188], [2.214, 0.203, 14.293], [8.257, 3.58, 14.41]]}, "run_times": ["melt and quench of 2 cells with the learned potential PET-MAD, 64 runs (174 atoms): 2,272 to 5,808 s each on 4 vCPUs (AMD EPYC, Intel Xeon).", "r²SCAN relaxation, 127 runs (174 atoms): 98 to 1,355 s each on 16 vCPUs (AMD EPYC, Intel Xeon).", "HSE06 single point, 4 runs (174 atoms): 565 to 763 s each on 16 vCPUs (AMD EPYC)."]}